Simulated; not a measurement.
{"formula": "Pt2Al3", "space_group": "P-3m1", "property": "core-level shift in X-ray photoemission", "of": {"line": "Pt 4f", "reference": "platinum, in space group 225"}, "method": {"name": "r²SCAN without spin–orbit coupling, with a core electron lifted to the Fermi level on one atom in a supercell of 40 atoms, and the valence electrons relaxed (ΔSCF). Our own script subtracts the reference crystal's result", "program": "VASP 6.6.1", "known_error": "In our tests on 43 lines of metals it missed the measured shifts by 0.3 eV on average, and Pd's and Pt's in intermetallics were about 0.6 too high."}, "notes": ["A positive shift is a higher binding energy than the reference's. The initial-state part is from the level's depth in the ground state, and the screening part is positive where the hole is screened less well than in the reference. Satellites, vibrations and surfaces are left out.", "The level's depth is from the crystal's own cell, and the screening part from two runs of the supercell with the same settings, with the hole and without. There the hole's atom is a species of its own, and the others may have softer PAW files.", "The reference was calculated at its measured structure."], "caution": "The crystal's structure or ground state is in some doubt; see the notes after the results.", "structure": {"cell": {"a": 4.211, "c": 5.189}, "sites": [["Pt", "2d", "1/3", "2/3", 0.1662], ["Al", "1a", 0, 0, 0], ["Al", "2d", "1/3", "2/3", 0.647]], "relaxed_in": "r²SCAN", "starting_structure": "a calculated one from the Materials Project"}, "values": {"binding_energy_from_the_fermi_level_eV": 72.71, "binding_energy_shift_eV": 1.64, "initial_state_part_eV": 0.76, "screening_part_eV": 0.88, "counted_from": "the Fermi level", "reference_counted_from": "the Fermi level"}, "ground_state": {"method": "r²SCAN", "program": "our DFT code", "energy_above_hull_meV_per_atom": 0, "magnetic_order": "none"}, "notes_on_the_results": {"notes": ["The remaining notes are on the crystal's structure and ground state.", "Learned potentials relaxed some other structures of this formula and put them higher, and DFT didn't calculate them, so one may still be lower."]}, "run_times": {"this_property": ["VASP, r²SCAN ground state with its core levels, 2 runs: 17 s (1 atom, 24×24×24 k-mesh) and 43 s (5 atoms, 1,152 k-points) on 16 vCPUs (AMD EPYC).", "VASP, r²SCAN ΔSCF core-level binding energy from a ground state and a core-hole run, 2 runs: 2.5 min (40 atoms, 36 k-points) and 4.8 min (27 atoms, 4×4×4 k-mesh) on 16 vCPUs (AMD EPYC).", "Together these used 2.2 vCPU-hours.", "Its runs, timed or not, include those on its reference."]}}